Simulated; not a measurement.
{"formula": "Y2CoNi", "space_group": "Amm2", "property": "magnetic ground state among collinear orders", "method": {"name": "r²SCAN", "program": "dft", "known_error": "On metals of V to Ni other than oxides and halides in our tests, it told rightly whether a magnet has a net moment or is an antiferromagnet in 82 of 96, made strong magnets' net moments 14% too large on average, and gave moments to 13 of 22 that have no magnetic order. Its competing phases and elements may have used any of our builds. Put on one zero, their energies agreed within 0.13 meV per atom in nine of ten, but about one magnetic run in fifty ended in another state."}, "notes": ["The moments are spins alone, and a site's is that within a sphere whose radius is about 0.4 of its atom's shortest bond.", "A label such as Y1 counts that element's sites, in the structure's order.", "r²SCAN puts the magnetic metals Cr, Fe and Co too low in energy beside many of their compounds, so one that has been made can seem unstable, most of all where that element is among its competing phases.", "Plain r²SCAN's moments in the antiferromagnetic metals that we tested were about right where the measured ones are large, but 1 to 2 μB too high where those are about 2 μB or less. Plain r²SCAN also gives moments, small or large, to many metals that have no magnetic order."], "caution": "Some of these results are doubtful; see the notes after them.", "values": {"magnetic_order": "antiferromagnetic", "kind_of_order_is_decided_in_this_method": true, "net_moment_μB_per_formula_unit": 0.0, "site_moments_μB": {"Y1": [0.1, -0.1, 0.02, -0.02], "Y2": [0.17, -0.17], "Co": [1.52, -1.52], "Ni": [0.21, -0.21, 0.17, -0.17]}, "list_of_orders": [{"order": "the ground state's order (spins opposed in none of the Co–Co pairs at 3.84 Å, none at 3.86 Å and half at 5.91 Å)", "energy_meV_per_magnetic_atom": -7.0}, {"order": "spins opposed in none of the Co–Co pairs at 3.84 Å, none at 3.86 Å and all at 5.91 Å", "energy_meV_per_magnetic_atom": -1.9}, {"order": "parallel spins", "energy_meV_per_magnetic_atom": 0}, {"order": "spins opposed in half of the Co–Co pairs at 3.84 Å, none at 3.86 Å and 3/4 at 5.91 Å", "energy_meV_per_magnetic_atom": 17.7}, {"order": "spins opposed in all of the Co–Co pairs at 3.84 Å, none at 3.86 Å and half at 5.91 Å", "energy_meV_per_magnetic_atom": 36}]}, "structure": {"cell": {"a": 3.879, "b": 3.838, "c": 11.124}, "sites": [["Y", "2a", 0, 0, 0], ["Y", "2b", 0.5, 0, 0.2811], ["Co", "2a", 0, 0, 0.6992], ["Ni", "2b", 0.5, 0, 0.573]], "relaxed_in": "r²SCAN", "starting_structure": "a calculated one from the Alexandria database"}, "ground_state": {"method": "r²SCAN", "program": "dft", "energy_above_hull_meV_per_atom": 47}, "notes_on_the_results": {"notes": ["By their coarse meshes of k-points, the list's energies can be several meV off.", "Spins are parallel out to 5.46 Å, and opposed in half of the Co–Co pairs at 5.88 Å and in half at 7.05 Å. The spins form (001) layers 5.6 Å apart, two up and two down.", "This is the lowest state found from nine collinear starts. The list's distances and energies, per Co, are from rougher runs with fewer k-points, on the structure relaxed from parallel spins. With the two compared states relaxed and with the full k-points, this state lies 8.8 meV per Co below parallel spins. The list leaves out further states, from +59 up."]}}